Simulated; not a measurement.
{"formula": "Sr3Al2Sn2", "space_group": "Immm", "property": "orbital make-up of the electronic states", "method": {"name": "r²SCAN, with Löwdin's projections of the states", "program": "our DFT code", "known_error": "In our tests on 61 crystals, our DFT code and VASP agreed within 0.05 eV on a centre and 1 point on a share nine times in ten, but another choice of orbitals often changes a share by 10 to 60% of itself, and typically moves a centre by 0.1 eV, or by 0.3 for an early metal's d and 0.7 for a metal's p."}, "notes": ["Our DFT code projects the states on free atoms' orbitals, made orthogonal by Löwdin's method, and our own script averages over energy, so counts and shares are approximate.", "A shell's centre is the mean energy of the middle 80% of its filled states, over all its element's atoms, and its marks are the means around their 10% and 90% points. Its count includes its share of the bonds, so a formally empty shell has one too.", "Energies are from the Fermi level, and states are counted down to −17 eV. A shell may have gaps between its marks, so its centre is a mean and needn't be a level. Weight in a distant band can pull a mark far out, and the centre too.", "Densities of states are of both spins, and are converged to about 5%, except beside narrow peaks and in dips. Those at the Fermi level are averaged over about 0.1 eV, so beside a steep edge they take in its tail.", "The rest of the states lies in shells that aren't named, such as most elements' outer s, or in no orbital, as between the atoms. Most metals' empty p shells aren't projected on, so their neighbours' counts and shares take in part of that weight.", "The empty d shell of Sr is projected on for the shares, and not for the counts.", "The d shell of Sr is wide enough to take in part of the neighbours' states, so its weight at the Fermi level can be too high.", "These states are calculated without spin–orbit coupling, which would split Sn 5p."], "values": {"filled_shells": {"Al 3p": {"electrons_per_atom": 2.6, "centre_eV": -2.48, "lower_mark_eV": -6.9, "upper_mark_eV": -0.7}, "Sn 5s": {"electrons_per_atom": 1.5, "centre_eV": -7.49, "lower_mark_eV": -8.5, "upper_mark_eV": -4.0}, "Sn 5p": {"electrons_per_atom": 3.7, "centre_eV": -2.0, "lower_mark_eV": -4.2, "upper_mark_eV": -0.9}}, "states_at_the_fermi_level_per_eV_per_atom": 0.28, "mean_states_per_eV_per_atom_in_ranges_from_the_fermi_level": {"−1.5 to 0 eV": 0.49, "−0.3 to 0 eV": 0.25, "0 to 0.3 eV": 0.26, "0 to 1.5 eV": 0.51}, "shares_at_the_fermi_level_percent": {"Sr 4d": 54, "Al 3p": 22, "Sn 5p": 14, "the rest": 9}, "states_at_the_fermi_level_per_eV_per_atom_of_its_element": {"Sr 4d": 0.35, "Al 3p": 0.22, "Sn 5s": 0.002, "Sn 5p": 0.14}}, "structure": {"cell": {"a": 4.493, "b": 4.989, "c": 19.94}, "sites": [["Sr", "2a", 0, 0, 0], ["Sr", "4j", 0.5, 0, 0.1824], ["Al", "4i", 0, 0, 0.4367], ["Sn", "4j", 0.5, 0, 0.3592]], "relaxed_in": "r²SCAN", "starting_structure": "a measured one from the Crystallography Open Database"}, "ground_state": {"method": "r²SCAN", "program": "our DFT code", "energy_above_hull_meV_per_atom": 0, "magnetic_order": "none"}, "notes_on_the_results": {"notes": ["Within 1.5 eV of the Fermi level the density of states, per eV and atom and averaged over about 0.1 eV, is highest (0.90) at −1.25 eV. It stays above half of that from −2.73 to −0.83 eV. Within 1.5 eV of the Fermi level it is lowest (0.20) at −0.30 eV."]}, "run_times": {"this_property": ["Our DFT code, r²SCAN single point with density of states, 2 runs (7 atoms, 8×8×8 k-mesh, 15×15×15 k-mesh for the density of states): 23 to 45 s each on 16 vCPUs.", "Of these, the runs added for the analysis of the shells used 6.1 vCPU-minutes.", "Of these, the runs added for the analysis of the Fermi level used 12 vCPU-minutes."]}}